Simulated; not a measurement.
{"material": "amorphous Sc₀.₇Al₀.₃O₁.₅ on Si", "family": "amorphous insulators on silicon, germanium and other cubic channels", "design": {"channel": "Si", "host": "Sc", "guest": "Al", "share": 0.3, "nitrogen": 0}, "what": "one cell of amorphous Sc₀.₇Al₀.₃O₁.₅", "formula": "Al13Sc31O66", "method": "Quenched from the melt with the learned potential PET-MAD, which also gave the vibrations, and relaxed with its cell in r²SCAN (our DFT code). The gap with vibrations is from one snapshot, so its difference from the gap at rest is noisy. A gap is at Γ. It passes over one filled level for every 20 anions, and up to as many empty ones that are spread over fewer than ten atoms. Our DFT code is version 0.2.0, and VASP is version 6.6.1, in our patched build r10. PET-MAD gives forces in two ways, as the gradient of its energy and by a quicker direct prediction, which needn't agree with it. This cell was quenched with the gradient, and the glasses in the method's own check against measurements with the direct forces. The optical permittivity is from r²SCAN in VASP.", "check_against_measurements": {"summary": "This method failed its check, against internal photoemission from one group on 12 channels and photoemission from seven groups on silicon. Between channels, a change in the insulator's conduction edge over the channel's valence edge was 0.68 eV off (root mean square), where 0.5 was allowed and predicting no change gives 0.70. A change of insulator was 0.69 eV off for electrons, against 0.64, and 0.87 for holes, against 0.92. Without silica, both were about twice as far off as predicting no change. Against internal photoemission, the conduction edges of insulators other than silica lay 0.5 eV too low on silicon, on average, and 0.5 eV too high on germanium. Barriers for holes were 0.7 eV too high on average, and Al₂O₃'s and HfO₂'s on silicon 0.9 to 2.3 eV too high. Nine of the alloy channels weren't compared, SiGe among them. The channel's gap, which the barrier for electrons subtracts, is unchecked, as are the density, the permittivity and the bonds.", "properties": {}}, "caveats": ["By our own rule, a cell is partly crystallised if its cations' strongest Bragg peak is over half a perfect crystal's. Glassy ones have 0.15 to 0.4 of it, and some lie between.", "The hybrid's gaps of these glasses can miss those of real films by about 2 eV either way. Silica's is 9.9 eV against a measured 8.9 (Afanas'ev and Stesmans, 2000)."], "quench_ps": 14.4, "partly_crystallised": false, "density_g_cm3": 3.564, "optical_permittivity_zz": 3.821, "gap_ev": {"r2scan": 4.579, "hse06": 5.827, "dielectric_dependent_pbe0": 6.694, "dielectric_dependent_pbe0_with_vibrations": 6.407}, "cations": {"Al": {"anions_around": 4.769, "median_bond_angstrom": 1.828}, "Sc": {"anions_around": 6.0, "median_bond_angstrom": 2.117}}, "largest_force_left_ev_angstrom": 0.036, "structure_from_learned_potential": {"lattice_angstrom": [[10.933, 0.0, 0.0], [0.0, 10.933, 0.0], [0.0, 0.0, 10.933]], "sites_fractional": [["Al", 0.6028, 0.0403, 0.4605], ["O", 0.6707, 0.5008, 0.3204], ["O", 0.9483, 0.6587, 0.6827], ["Sc", 0.4363, 0.8401, 0.3305], ["O", 0.8655, 0.7556, 0.9845], ["Sc", 0.0059, 0.018, 0.6114], ["O", 0.6158, 0.4742, 0.7609], ["O", 0.143, 0.0338, 0.4769], ["Sc", 0.6228, 0.0839, 0.1888], ["O", 0.1755, 0.4379, 0.0006], ["O", 0.7396, 0.5962, 0.5366], ["O", 0.0062, 0.843, 0.2369], ["O", 0.4964, 0.42, 0.5697], ["Sc", 0.1152, 0.204, 0.4051], ["O", 0.3853, 0.055, 0.822], ["Sc", 0.9014, 0.253, 0.6976], ["Sc", 0.6856, 0.3774, 0.9061], ["Sc", 0.1916, 0.9742, 0.8605], ["Sc", 0.433, 0.2822, 0.4436], ["O", 0.481, 0.692, 0.6136], ["Sc", 0.5242, 0.5684, 0.4508], ["O", 0.783, 0.2329, 0.8512], ["O", 0.6832, 0.6771, 0.1094], ["Sc", 0.7678, 0.5872, 0.7176], ["O", 0.4346, 0.442, 0.3366], ["Sc", 0.3381, 0.1337, 0.2125], ["O", 0.159, 0.4986, 0.3028], ["Al", 0.6116, 0.3329, 0.649], ["O", 0.3446, 0.6373, 0.424], ["Sc", 0.8738, 0.8555, 0.8182], ["O", 0.4115, 0.6012, 0.8874], ["O", 0.3874, 0.759, 0.1758], ["Sc", 0.1362, 0.2632, 0.054], ["Sc", 0.0199, 0.4648, 0.911], ["Sc", 0.4244, 0.5271, 0.7235], ["O", 0.5127, 0.0711, 0.0338], ["Al", 0.8416, 0.1723, 0.2987], ["Al", 0.847, 0.3378, 0.1391], ["O", 0.3469, 0.8664, 0.9666], ["O", 0.691, 0.9028, 0.4943], ["O", 0.4849, 0.9816, 0.5793], ["O", 0.3243, 0.2535, 0.0608], ["Al", 0.3236, 0.7322, 0.5651], ["O", 0.0819, 0.6442, 0.8965], ["O", 0.5139, 0.2326, 0.2532], ["Sc", 0.0658, 0.0085, 0.1418], ["Al", 0.807, 0.594, 0.0346], ["O", 0.5856, 0.1896, 0.5436], ["O", 0.6041, 0.0031, 0.7812], ["O", 0.4366, 0.5334, 0.1188], ["Al", 0.4834, 0.9546, 0.9192], ["Al", 0.4969, 0.1106, 0.688], ["O", 0.5708, 0.7197, 0.3488], ["Sc", 0.1192, 0.7121, 0.7358], ["O", 0.0431, 0.3483, 0.7672], ["O", 0.9525, 0.5873, 0.1072], ["Al", 0.7327, 0.8484, 0.0401], ["O", 0.1229, 0.0965, 0.9789], ["O", 0.1841, 0.3429, 0.5256], ["O", 0.7375, 0.4434, 0.0881], ["O", 0.5868, 0.8352, 0.9646], ["Sc", 0.482, 0.6985, 0.0254], ["Sc", 0.2145, 0.2736, 0.6934], ["O", 0.8374, 0.7095, 0.3272], ["O", 0.9721, 0.1901, 0.5408], ["O", 0.9544, 0.0625, 0.2917], ["Sc", 0.554, 0.4018, 0.1908], ["O", 0.7936, 0.9707, 0.9431], ["Sc", 0.3122, 0.5786, 0.2511], ["Al", 0.0374, 0.7189, 0.0341], ["O", 0.2388, 0.9536, 0.2102], ["O", 0.7691, 0.1956, 0.1509], ["O", 0.7315, 0.7636, 0.7441], ["O", 0.8574, 0.0467, 0.7206], ["O", 0.8805, 0.3287, 0.3031], ["Sc", 0.9087, 0.6986, 0.5081], ["O", 0.9648, 0.5237, 0.4474], ["Al", 0.7437, 0.0771, 0.8334], ["Al", 0.6962, 0.6583, 0.2735], ["O", 0.5037, 0.0077, 0.3231], ["Sc", 0.8355, 0.9109, 0.3368], ["O", 0.1392, 0.1798, 0.2133], ["Sc", 0.4417, 0.2096, 0.9262], ["O", 0.1696, 0.6883, 0.1471], ["O", 0.2613, 0.8386, 0.6829], ["O", 0.362, 0.1832, 0.6143], ["O", 0.1578, 0.0911, 0.7114], ["Sc", 0.8076, 0.442, 0.4455], ["O", 0.3008, 0.1848, 0.376], ["O", 0.95, 0.8847, 0.4904], ["Sc", 0.1558, 0.5186, 0.4837], ["O", 0.7239, 0.9191, 0.1837], ["O", 0.3395, 0.3683, 0.8044], ["O", 0.5587, 0.2393, 0.7741], ["O", 0.7253, 0.0908, 0.3635], ["Sc", 0.6046, 0.842, 0.6381], ["O", 0.2472, 0.5982, 0.642], ["O", 0.3043, 0.8605, 0.4556], ["Al", 0.2542, 0.8283, 0.1002], ["O", 0.533, 0.3515, 0.0003], ["O", 0.7716, 0.3578, 0.6114], ["Sc", 0.1207, 0.8775, 0.3815], ["O", 0.0968, 0.7053, 0.4416], ["O", 0.0435, 0.8834, 0.7655], ["O", 0.1109, 0.866, 0.013], ["Sc", 0.0262, 0.6311, 0.273], ["O", 0.8254, 0.5195, 0.8877], ["Sc", 0.3495, 0.4468, 0.9773], ["Sc", 0.291, 0.0057, 0.5862], ["O", 0.9646, 0.3332, 0.0362]]}, "structure_after_r2scan": {"lattice_angstrom": [[10.83, -0.116, -0.075], [-0.116, 10.965, 0.085], [-0.075, 0.085, 10.989]], "sites_fractional": [["Al", 0.5976, 0.049, 0.4576], ["O", 0.67, 0.5006, 0.3201], ["O", 0.9538, 0.6432, 0.6801], ["Sc", 0.4404, 0.8413, 0.3308], ["O", 0.8636, 0.7564, 0.9856], ["Sc", 0.006, 0.0162, 0.6136], ["O", 0.6193, 0.473, 0.7594], ["O", 0.1434, 0.0301, 0.4819], ["Sc", 0.6252, 0.0851, 0.1843], ["O", 0.1761, 0.4388, 0.9994], ["O", 0.7388, 0.5916, 0.536], ["O", 0.0054, 0.8486, 0.241], ["O", 0.4942, 0.4247, 0.5739], ["Sc", 0.1186, 0.196, 0.4011], ["O", 0.3848, 0.0509, 0.8198], ["Sc", 0.9019, 0.251, 0.6973], ["Sc", 0.6874, 0.3762, 0.9052], ["Sc", 0.1886, 0.9757, 0.8654], ["Sc", 0.4021, 0.2932, 0.4653], ["O", 0.4833, 0.6954, 0.6114], ["Sc", 0.5255, 0.5674, 0.4504], ["O", 0.7859, 0.2335, 0.8507], ["O", 0.6813, 0.6764, 0.1092], ["Sc", 0.7694, 0.5892, 0.7173], ["O", 0.4319, 0.439, 0.337], ["Sc", 0.3438, 0.1343, 0.2113], ["O", 0.1555, 0.5002, 0.3036], ["Al", 0.6114, 0.3352, 0.6485], ["O", 0.3412, 0.6316, 0.4271], ["Sc", 0.874, 0.8616, 0.8239], ["O", 0.4157, 0.6008, 0.8854], ["O", 0.3873, 0.7595, 0.1777], ["Sc", 0.1336, 0.2629, 0.0509], ["Sc", 0.0196, 0.4662, 0.9079], ["Sc", 0.4243, 0.5284, 0.723], ["O", 0.5159, 0.0689, 0.0282], ["Al", 0.8449, 0.1737, 0.2981], ["Al", 0.8485, 0.3402, 0.1393], ["O", 0.345, 0.8642, 0.9677], ["O", 0.6837, 0.908, 0.4893], ["O", 0.4845, 0.9859, 0.5787], ["O", 0.3221, 0.2496, 0.052], ["Al", 0.3239, 0.7301, 0.5637], ["O", 0.0818, 0.6464, 0.8995], ["O", 0.5153, 0.2302, 0.2296], ["Sc", 0.0644, 0.0088, 0.144], ["Al", 0.804, 0.594, 0.0352], ["O", 0.579, 0.1952, 0.5431], ["O", 0.6058, 0.0043, 0.7801], ["O", 0.4331, 0.5333, 0.1178], ["Al", 0.4835, 0.9528, 0.9171], ["Al", 0.4992, 0.1122, 0.6875], ["O", 0.5704, 0.7169, 0.3457], ["Sc", 0.1202, 0.7099, 0.7367], ["O", 0.0453, 0.3482, 0.7665], ["O", 0.9491, 0.5891, 0.1107], ["Al", 0.7324, 0.8478, 0.0429], ["O", 0.1159, 0.096, 0.9792], ["O", 0.2093, 0.3427, 0.518], ["O", 0.7358, 0.4426, 0.0894], ["O", 0.5868, 0.8344, 0.9624], ["Sc", 0.4776, 0.6991, 0.026], ["Sc", 0.21, 0.2717, 0.6938], ["O", 0.8369, 0.7105, 0.3297], ["O", 0.9839, 0.1932, 0.546], ["O", 0.9587, 0.0658, 0.3019], ["Sc", 0.5522, 0.4023, 0.1895], ["O", 0.7947, 0.9731, 0.9479], ["Sc", 0.3121, 0.5771, 0.2511], ["Al", 0.0364, 0.7182, 0.0347], ["O", 0.2408, 0.9561, 0.2083], ["O", 0.7776, 0.1928, 0.1482], ["O", 0.7403, 0.7678, 0.7358], ["O", 0.8586, 0.0475, 0.7239], ["O", 0.881, 0.3305, 0.3027], ["Sc", 0.9095, 0.6945, 0.509], ["O", 0.9655, 0.5214, 0.448], ["Al", 0.746, 0.0783, 0.8366], ["Al", 0.6955, 0.6574, 0.2722], ["O", 0.5022, 0.0112, 0.3183], ["Sc", 0.832, 0.912, 0.3421], ["O", 0.1401, 0.1816, 0.2115], ["Sc", 0.4421, 0.2076, 0.9239], ["O", 0.1666, 0.6917, 0.1505], ["O", 0.262, 0.8344, 0.6789], ["O", 0.3582, 0.1818, 0.6213], ["O", 0.1564, 0.088, 0.7157], ["Sc", 0.8063, 0.4387, 0.4446], ["O", 0.3042, 0.173, 0.3764], ["O", 0.9481, 0.8806, 0.4943], ["Sc", 0.1582, 0.5198, 0.4834], ["O", 0.7233, 0.9173, 0.1855], ["O", 0.3373, 0.3685, 0.8006], ["O", 0.5594, 0.2403, 0.7735], ["O", 0.7242, 0.0968, 0.3633], ["Sc", 0.6052, 0.8472, 0.6376], ["O", 0.2473, 0.5972, 0.6435], ["O", 0.3079, 0.8588, 0.4544], ["Al", 0.2536, 0.8305, 0.1031], ["O", 0.5312, 0.3543, 0.9951], ["O", 0.7723, 0.354, 0.6101], ["Sc", 0.121, 0.877, 0.3843], ["O", 0.0978, 0.705, 0.4426], ["O", 0.0437, 0.8799, 0.7648], ["O", 0.1076, 0.8676, 0.0158], ["Sc", 0.0245, 0.6319, 0.2746], ["O", 0.8248, 0.5225, 0.8898], ["Sc", 0.3515, 0.4437, 0.9738], ["Sc", 0.2925, 0.001, 0.5901], ["O", 0.9628, 0.3375, 0.0341]]}, "run_times": ["r²SCAN and HSE06 on the channel's crystal in our DFT code (8 atoms): 26 s on 16 vCPUs (Intel Xeon).", "melt and quench of the insulator on the channel with PET-MAD, 10 runs (229 atoms): 664 to 1,598 s each on 16 vCPUs (AMD EPYC, Intel Xeon).", "r²SCAN relaxation of the stack in our DFT code, 10 runs (229 atoms): 107 to 351 s each on 16 vCPUs (AMD EPYC, Intel Xeon).", "melt, quench and vibrations of the glass with PET-MAD, on its energy's gradient, 6 runs (110 atoms): 1,768 to 1,846 s each on 4 vCPUs (Intel Xeon).", "r²SCAN relaxation of the glass in our DFT code, 6 runs (110 atoms): 106 to 324 s each on 16 vCPUs (AMD EPYC, Intel Xeon).", "levels of the glass in our DFT code, once with HSE06 and twice with dielectric-dependent PBE0, 6 runs (110 atoms): 231 to 377 s each on 16 vCPUs (AMD EPYC, Intel Xeon)."]}